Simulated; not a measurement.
{"material": "amorphous Zr₁O₁.₂₂N₀.₅₂ on SiGe", "family": "amorphous insulators on silicon, germanium and other cubic channels", "design": {"channel": "SiGe", "host": "Zr", "guest": null, "share": 0.3, "nitrogen": 0.3}, "what": "one periodic stack of amorphous Zr₁O₁.₂₂N₀.₅₂ and SiGe(001), with two interfaces", "formula": "Zr45Ge44N28O64Si44", "method": "A stack is periodic, with two abrupt interfaces on SiGe(001), and has no native oxide, interlayer, hydrogen or fixed charge. The insulator has just enough extra anions to take the electrons of the faces' cut bonds. The channel is an unstrained, ordered cell of eight atoms, and not a random alloy. The insulator was melted and quenched between the faces by the learned potential PET-MAD, with every mass set to 25 u, under restraints that keep the channel whole, its back bonds free of anions, the anions apart and the film unpolarised. Then r²SCAN relaxed it for up to about eight steps at one k-point, with the channel's inner planes held, and lined up the two sides by the potentials at their atoms. The insulator's edges are medians over 6 cells of the glass alone, which PET-MAD quenched and r²SCAN relaxed. They are from PBE0 with 1/ε∞ of exact exchange, in one snapshot of PET-MAD's zero-point and 300 K vibrations. The channel's edges are HSE06's at r²SCAN's lattice, with the valence edge raised as spin–orbit coupling raises r²SCAN's. The code is our DFT code, but for the channel's lattice and spin–orbit shift and the glass's ε∞, which are VASP's.", "check_against_measurements": {"summary": "This method failed its check, against internal photoemission from one group on 12 channels and photoemission from seven groups on silicon. Between channels, a change in the insulator's conduction edge over the channel's valence edge was 0.68 eV off (root mean square), where 0.5 was allowed and predicting no change gives 0.70. A change of insulator was 0.69 eV off for electrons, against 0.64, and 0.87 for holes, against 0.92. Without silica, both were about twice as far off as predicting no change. Against internal photoemission, the conduction edges of insulators other than silica lay 0.5 eV too low on silicon, on average, and 0.5 eV too high on germanium. Barriers for holes were 0.7 eV too high on average, and Al₂O₃'s and HfO₂'s on silicon 0.9 to 2.3 eV too high. Nine of the alloy channels weren't compared, SiGe among them. The channel's gap, which the barrier for electrons subtracts, is unchecked, as are the density, the permittivity and the bonds.", "properties": {}}, "caveats": ["The potential feels no long-range field, and it sets where the ions near the interface end up, and so the interface's dipole. Melting eight pairs again in r²SCAN moved their mean barriers by up to 0.7 eV, and the standard errors leave that out.", "A stack has a gap if r²SCAN gives it over 0.3 eV at its one k-point. The others are averaged in, and the mean is unsound if they are the majority.", "By our own rule, a cell is partly crystallised if its cations' strongest Bragg peak is over half a perfect crystal's. Glassy ones have 0.15 to 0.4 of it, and some lie between.", "The hybrid's gaps of these glasses can miss those of real films by about 2 eV either way. Silica's is 9.9 eV against a measured 8.9 (Afanas'ev and Stesmans, 2000)."], "this_stack": {"electron_barrier_ev": 1.001, "hole_barrier_ev": 2.061, "r2scan_gap_at_one_k_point_ev": 1.01}, "mean_of_all_stacks": {"electron_barrier_ev": 1.036, "hole_barrier_ev": 2.025, "percent_with_a_gap": 100.0}, "partly_crystallised": false, "strongest_bragg_peak_of_the_cations": 0.293, "mean_atom_of_the_channel_faces": {"bonds_to_insulator_anions": 2.0, "bonds_to_insulator_cations": 0.0, "bonds_along_the_face": 0.0, "share_with_under_four_bonds": 0.0}, "largest_force_left_ev_angstrom": 0.113, "quench_ps": 13.8, "structure_from_learned_potential": {"lattice_angstrom": [[11.106, 0.0, 0.0], [0.0, 11.106, 0.0], [0.0, 0.0, 30.254]], "sites_fractional": [["Si", 0.9989, 0.9983, 0.4614], ["Ge", 0.2721, 0.2742, 0.4643], ["Si", 0.0144, 0.5393, 0.4764], ["Ge", 0.2233, 0.7461, 0.4712], ["Si", 0.5369, 0.0179, 0.4536], ["Ge", 0.7353, 0.2315, 0.4534], ["Si", 0.4902, 0.482, 0.4552], ["Ge", 0.7892, 0.7927, 0.4607], ["Si", 0.1184, 0.3937, 0.4231], ["Ge", 0.3843, 0.1285, 0.415], ["Si", 0.1254, 0.8784, 0.4161], ["Ge", 0.3757, 0.6372, 0.4195], ["Si", 0.6232, 0.376, 0.4095], ["Ge", 0.8906, 0.1268, 0.4121], ["Si", 0.6394, 0.8817, 0.4097], ["Ge", 0.8896, 0.6289, 0.4187], ["Si", 0.0116, 0.261, 0.3703], ["Ge", 0.2492, 0.0032, 0.3695], ["Si", 0.0074, 0.7514, 0.369], ["Ge", 0.2484, 0.506, 0.3714], ["Si", 0.5024, 0.2507, 0.3659], ["Ge", 0.7572, 0.0085, 0.365], ["Si", 0.5063, 0.7519, 0.3694], ["Ge", 0.7542, 0.5087, 0.3693], ["Si", 0.1223, 0.125, 0.3212], ["Ge", 0.3778, 0.375, 0.3212], ["Si", 0.1223, 0.625, 0.3212], ["Ge", 0.3778, 0.875, 0.3212], ["Si", 0.6223, 0.125, 0.3212], ["Ge", 0.8778, 0.375, 0.3212], ["Si", 0.6223, 0.625, 0.3212], ["Ge", 0.8778, 0.875, 0.3212], ["Si", 0.0027, 0.0, 0.2753], ["Ge", 0.2472, 0.25, 0.2753], ["Si", 0.0027, 0.5, 0.2753], ["Ge", 0.2472, 0.75, 0.2753], ["Si", 0.5027, 0.0, 0.2753], ["Ge", 0.7472, 0.25, 0.2753], ["Si", 0.5027, 0.5, 0.2753], ["Ge", 0.7472, 0.75, 0.2753], ["Si", 0.1223, 0.375, 0.2294], ["Ge", 0.3778, 0.125, 0.2294], ["Si", 0.1223, 0.875, 0.2294], ["Ge", 0.3778, 0.625, 0.2294], ["Si", 0.6223, 0.375, 0.2294], ["Ge", 0.8778, 0.125, 0.2294], ["Si", 0.6223, 0.875, 0.2294], ["Ge", 0.8778, 0.625, 0.2294], ["Si", 0.0027, 0.25, 0.1835], ["Ge", 0.2472, 0.0, 0.1835], ["Si", 0.0027, 0.75, 0.1835], ["Ge", 0.2472, 0.5, 0.1835], ["Si", 0.5027, 0.25, 0.1835], ["Ge", 0.7472, 0.0, 0.1835], ["Si", 0.5027, 0.75, 0.1835], ["Ge", 0.7472, 0.5, 0.1835], ["Si", 0.1223, 0.125, 0.1377], ["Ge", 0.3778, 0.375, 0.1377], ["Si", 0.1223, 0.625, 0.1377], ["Ge", 0.3778, 0.875, 0.1377], ["Si", 0.6223, 0.125, 0.1377], ["Ge", 0.8778, 0.375, 0.1377], ["Si", 0.6223, 0.625, 0.1377], ["Ge", 0.8778, 0.875, 0.1377], ["Si", 0.0071, 0.9944, 0.0886], ["Ge", 0.2497, 0.2461, 0.0908], ["Si", 0.0019, 0.4987, 0.0933], ["Ge", 0.249, 0.7495, 0.0895], ["Si", 0.5, 0.0056, 0.0923], ["Ge", 0.7549, 0.2427, 0.093], ["Si", 0.5047, 0.5028, 0.09], ["Ge", 0.7458, 0.75, 0.0882], ["Si", 0.1126, 0.3669, 0.0485], ["Ge", 0.396, 0.1419, 0.0433], ["Si", 0.1327, 0.8757, 0.0393], ["Ge", 0.383, 0.6294, 0.0418], ["Si", 0.6405, 0.3781, 0.0498], ["Ge", 0.8755, 0.1159, 0.0441], ["Si", 0.6075, 0.8795, 0.045], ["Ge", 0.8913, 0.6228, 0.0441], ["Si", 0.9917, 0.2479, 0.9996], ["Ge", 0.2955, 0.9896, 0.9966], ["Si", 0.0323, 0.722, 0.9959], ["Ge", 0.2301, 0.5017, 0.0042], ["Si", 0.5425, 0.267, 0.9973], ["Ge", 0.7088, 0.0298, 0.9987], ["Si", 0.479, 0.7773, 0.9921], ["Ge", 0.7822, 0.4699, 0.998], ["Zr", 0.1097, 0.7806, 0.6921], ["Zr", 0.0726, 0.3331, 0.8345], ["Zr", 0.9916, 0.8043, 0.8909], ["O", 0.7844, 0.7528, 0.887], ["Zr", 0.6544, 0.6096, 0.5461], ["N", 0.7193, 0.8525, 0.6364], ["N", 0.1553, 0.5914, 0.6964], ["O", 0.4141, 0.9891, 0.7826], ["O", 0.4132, 0.8836, 0.6206], ["O", 0.9301, 0.8018, 0.6765], ["N", 0.7195, 0.0029, 0.8431], ["O", 0.6345, 0.1133, 0.475], ["Zr", 0.756, 0.241, 0.6704], ["Zr", 0.1238, 0.0977, 0.9037], ["Zr", 0.5418, 0.7777, 0.6475], ["Zr", 0.7496, 0.7765, 0.9488], ["Zr", 0.6331, 0.6881, 0.7443], ["O", 0.4154, 0.6304, 0.6581], ["O", 0.7823, 0.2797, 0.5066], ["O", 0.8932, 0.3436, 0.9766], ["Zr", 0.3517, 0.2638, 0.9276], ["N", 0.382, 0.8736, 0.9655], ["Zr", 0.7287, 0.9573, 0.699], ["N", 0.7599, 0.587, 0.772], ["Zr", 0.5849, 0.3319, 0.8454], ["O", 0.3626, 0.0766, 0.6614], ["O", 0.6099, 0.3629, 0.6903], ["O", 0.1146, 0.2608, 0.7042], ["Zr", 0.4838, 0.3524, 0.7478], ["O", 0.633, 0.0445, 0.7529], ["O", 0.945, 0.4763, 0.5173], ["N", 0.1025, 0.9743, 0.676], ["O", 0.9175, 0.5328, 0.6605], ["O", 0.3941, 0.3848, 0.4785], ["Zr", 0.1801, 0.5337, 0.9002], ["Zr", 0.4761, 0.0379, 0.7157], ["O", 0.0165, 0.276, 0.5629], ["O", 0.0756, 0.0754, 0.4969], ["N", 0.7269, 0.753, 0.5139], ["O", 0.3444, 0.8001, 0.8419], ["N", 0.7335, 0.4937, 0.9403], ["O", 0.5563, 0.2337, 0.5606], ["O", 0.1303, 0.6168, 0.9762], ["Zr", 0.3304, 0.6053, 0.7198], ["O", 0.6554, 0.3328, 0.7823], ["O", 0.8153, 0.4612, 0.8456], ["N", 0.5823, 0.7391, 0.8122], ["O", 0.2161, 0.2633, 0.8828], ["O", 0.9882, 0.193, 0.8763], ["Zr", 0.9475, 0.9591, 0.6311], ["O", 0.0638, 0.1712, 0.963], ["N", 0.7983, 0.3001, 0.61], ["O", 0.921, 0.7098, 0.826], ["O", 0.8693, 0.3412, 0.7133], ["Zr", 0.4348, 0.3761, 0.5513], ["Zr", 0.7408, 0.1924, 0.5605], ["O", 0.2766, 0.6522, 0.7853], ["N", 0.9397, 0.7711, 0.9564], ["O", 0.7967, 0.5733, 0.5853], ["O", 0.1878, 0.0231, 0.7608], ["O", 0.2459, 0.4197, 0.9528], ["N", 0.4248, 0.3142, 0.8108], ["N", 0.549, 0.8484, 0.7093], ["O", 0.8381, 0.0376, 0.5768], ["N", 0.5767, 0.5186, 0.8606], ["Zr", 0.8215, 0.4137, 0.7738], ["O", 0.6566, 0.6291, 0.6723], ["N", 0.3837, 0.1998, 0.7329], ["O", 0.1907, 0.1638, 0.6197], ["O", 0.1856, 0.4801, 0.8358], ["O", 0.3259, 0.4867, 0.5837], ["Zr", 0.09, 0.7651, 0.5608], ["Zr", 0.0354, 0.4377, 0.6973], ["Zr", 0.3348, 0.9106, 0.8939], ["O", 0.5975, 0.0031, 0.5686], ["O", 0.0899, 0.9715, 0.5822], ["Zr", 0.2839, 0.2534, 0.6725], ["O", 0.4866, 0.5605, 0.7592], ["Zr", 0.238, 0.9664, 0.6263], ["N", 0.1171, 0.6852, 0.8723], ["N", 0.7341, 0.9568, 0.9444], ["N", 0.2617, 0.8034, 0.5281], ["N", 0.0952, 0.6593, 0.4945], ["Zr", 0.9204, 0.8649, 0.7888], ["O", 0.897, 0.9078, 0.4839], ["O", 0.4899, 0.2118, 0.8893], ["O", 0.5534, 0.5088, 0.5034], ["N", 0.6101, 0.1001, 0.6652], ["O", 0.5004, 0.968, 0.8742], ["N", 0.5716, 0.6978, 0.9585], ["O", 0.2909, 0.8047, 0.7182], ["Zr", 0.5844, 0.9317, 0.8099], ["O", 0.562, 0.4755, 0.587], ["O", 0.9116, 0.8023, 0.588], ["Zr", 0.7344, 0.6275, 0.8388], ["Zr", 0.208, 0.5706, 0.6241], ["N", 0.0792, 0.7952, 0.7664], ["Zr", 0.4326, 0.6289, 0.8297], ["O", 0.0121, 0.4785, 0.7728], ["Zr", 0.0897, 0.6281, 0.8058], ["O", 0.7669, 0.8367, 0.7525], ["O", 0.3674, 0.5826, 0.894], ["Zr", 0.4916, 0.1111, 0.6092], ["N", 0.8709, 0.0778, 0.6795], ["Zr", 0.9503, 0.4326, 0.5837], ["Zr", 0.3162, 0.1616, 0.7994], ["O", 0.0647, 0.5895, 0.5832], ["Zr", 0.7361, 0.8841, 0.5666], ["O", 0.2587, 0.0397, 0.8541], ["Zr", 0.2591, 0.8653, 0.7799], ["O", 0.4742, 0.9345, 0.4904], ["O", 0.1379, 0.9172, 0.914], ["N", 0.7372, 0.2328, 0.8784], ["N", 0.1767, 0.7677, 0.6244], ["O", 0.9652, 0.953, 0.8494], ["Zr", 0.8604, 0.1182, 0.8347], ["O", 0.2894, 0.091, 0.9442], ["O", 0.1568, 0.2337, 0.7918], ["Zr", 0.1392, 0.1539, 0.5553], ["N", 0.6148, 0.1498, 0.9732], ["O", 0.1094, 0.4126, 0.6358], ["O", 0.9222, 0.0454, 0.7711], ["Zr", 0.5034, 0.4582, 0.6496], ["Zr", 0.8445, 0.3726, 0.9049], ["Zr", 0.5404, 0.5309, 0.9296], ["N", 0.3579, 0.4241, 0.6963], ["O", 0.9134, 0.2757, 0.804], ["O", 0.3396, 0.0393, 0.5692], ["Zr", 0.0455, 0.098, 0.7236], ["N", 0.4824, 0.3715, 0.9618], ["O", 0.557, 0.7439, 0.574], ["O", 0.4208, 0.2931, 0.6228], ["Zr", 0.6361, 0.08, 0.9024], ["Zr", 0.8243, 0.6776, 0.6405], ["O", 0.0198, 0.4306, 0.8951], ["O", 0.2727, 0.2575, 0.5253], ["Zr", 0.4187, 0.8789, 0.5486]]}, "structure_after_r2scan": {"lattice_angstrom": [[11.106, 0.0, 0.0], [0.0, 11.106, 0.0], [0.0, 0.0, 30.254]], "sites_fractional": [["Si", 0.9882, 0.9918, 0.4592], ["Ge", 0.2625, 0.2681, 0.4614], ["Si", 0.0022, 0.5348, 0.472], ["Ge", 0.2111, 0.739, 0.4697], ["Si", 0.5284, 0.0134, 0.4528], ["Ge", 0.7275, 0.2281, 0.4535], ["Si", 0.4783, 0.4755, 0.4524], ["Ge", 0.7769, 0.787, 0.4588], ["Si", 0.1115, 0.3883, 0.4222], ["Ge", 0.3773, 0.125, 0.4145], ["Si", 0.1199, 0.8742, 0.4154], ["Ge", 0.369, 0.6355, 0.4191], ["Si", 0.618, 0.3721, 0.4093], ["Ge", 0.883, 0.1269, 0.4119], ["Si", 0.6319, 0.8786, 0.4089], ["Ge", 0.8808, 0.6287, 0.4164], ["Si", 0.0069, 0.2575, 0.3693], ["Ge", 0.2455, 0.9986, 0.3687], ["Si", 0.0033, 0.7494, 0.3677], ["Ge", 0.245, 0.5015, 0.3708], ["Si", 0.498, 0.2466, 0.3655], ["Ge", 0.753, 0.0051, 0.3647], ["Si", 0.5016, 0.749, 0.3686], ["Ge", 0.7497, 0.5044, 0.3682], ["Si", 0.1223, 0.125, 0.3212], ["Ge", 0.3778, 0.375, 0.3212], ["Si", 0.1223, 0.625, 0.3212], ["Ge", 0.3778, 0.875, 0.3212], ["Si", 0.6223, 0.125, 0.3212], ["Ge", 0.8778, 0.375, 0.3212], ["Si", 0.6223, 0.625, 0.3212], ["Ge", 0.8778, 0.875, 0.3212], ["Si", 0.0027, 0.0, 0.2753], ["Ge", 0.2472, 0.25, 0.2753], ["Si", 0.0027, 0.5, 0.2753], ["Ge", 0.2472, 0.75, 0.2753], ["Si", 0.5027, 0.0, 0.2753], ["Ge", 0.7472, 0.25, 0.2753], ["Si", 0.5027, 0.5, 0.2753], ["Ge", 0.7472, 0.75, 0.2753], ["Si", 0.1223, 0.375, 0.2294], ["Ge", 0.3778, 0.125, 0.2294], ["Si", 0.1223, 0.875, 0.2294], ["Ge", 0.3778, 0.625, 0.2294], ["Si", 0.6223, 0.375, 0.2294], ["Ge", 0.8778, 0.125, 0.2294], ["Si", 0.6223, 0.875, 0.2294], ["Ge", 0.8778, 0.625, 0.2294], ["Si", 0.0027, 0.25, 0.1835], ["Ge", 0.2472, 0.0, 0.1835], ["Si", 0.0027, 0.75, 0.1835], ["Ge", 0.2472, 0.5, 0.1835], ["Si", 0.5027, 0.25, 0.1835], ["Ge", 0.7472, 0.0, 0.1835], ["Si", 0.5027, 0.75, 0.1835], ["Ge", 0.7472, 0.5, 0.1835], ["Si", 0.1223, 0.125, 0.1377], ["Ge", 0.3778, 0.375, 0.1377], ["Si", 0.1223, 0.625, 0.1377], ["Ge", 0.3778, 0.875, 0.1377], ["Si", 0.6223, 0.125, 0.1377], ["Ge", 0.8778, 0.375, 0.1377], ["Si", 0.6223, 0.625, 0.1377], ["Ge", 0.8778, 0.875, 0.1377], ["Si", 0.0035, 0.9953, 0.0886], ["Ge", 0.2472, 0.2474, 0.0909], ["Si", 0.9985, 0.4996, 0.0933], ["Ge", 0.2464, 0.7504, 0.0892], ["Si", 0.4988, 0.0058, 0.0919], ["Ge", 0.7525, 0.2444, 0.0932], ["Si", 0.502, 0.5041, 0.0902], ["Ge", 0.7433, 0.7508, 0.0884], ["Si", 0.1079, 0.3663, 0.0485], ["Ge", 0.3891, 0.1397, 0.0425], ["Si", 0.1245, 0.8727, 0.0385], ["Ge", 0.3777, 0.6272, 0.0409], ["Si", 0.6324, 0.3754, 0.0498], ["Ge", 0.8691, 0.1145, 0.0438], ["Si", 0.6039, 0.8771, 0.044], ["Ge", 0.8833, 0.6204, 0.0434], ["Si", 0.9825, 0.2502, 0.0007], ["Ge", 0.2882, 0.9843, 0.9969], ["Si", 0.0228, 0.7187, 0.9951], ["Ge", 0.2216, 0.5011, 0.0037], ["Si", 0.5337, 0.2635, 0.9975], ["Ge", 0.7031, 0.028, 0.9976], ["Si", 0.4716, 0.7745, 0.9916], ["Ge", 0.7708, 0.4674, 0.997], ["Zr", 0.0955, 0.7681, 0.6916], ["Zr", 0.056, 0.3257, 0.8332], ["Zr", 0.9798, 0.7975, 0.8896], ["O", 0.7711, 0.7458, 0.8857], ["Zr", 0.6352, 0.6039, 0.5436], ["N", 0.7068, 0.8388, 0.6345], ["N", 0.1417, 0.5822, 0.697], ["O", 0.394, 0.9818, 0.7816], ["O", 0.4003, 0.8798, 0.6185], ["O", 0.9192, 0.7796, 0.6731], ["N", 0.6969, 0.0007, 0.8413], ["O", 0.6276, 0.107, 0.4742], ["Zr", 0.7415, 0.2308, 0.668], ["Zr", 0.1116, 0.097, 0.9048], ["Zr", 0.5255, 0.7664, 0.6458], ["Zr", 0.7385, 0.7752, 0.9472], ["Zr", 0.6197, 0.6812, 0.7444], ["O", 0.3975, 0.6219, 0.6559], ["O", 0.7731, 0.2684, 0.5078], ["O", 0.8829, 0.3436, 0.977], ["Zr", 0.3399, 0.2595, 0.9287], ["N", 0.371, 0.8676, 0.9648], ["Zr", 0.7067, 0.9498, 0.6977], ["N", 0.7449, 0.5754, 0.7713], ["Zr", 0.575, 0.3267, 0.8446], ["O", 0.3426, 0.0703, 0.6603], ["O", 0.5966, 0.3524, 0.6883], ["O", 0.0949, 0.2445, 0.7053], ["Zr", 0.4706, 0.341, 0.7464], ["O", 0.6112, 0.0285, 0.7518], ["O", 0.9216, 0.4754, 0.5113], ["N", 0.0841, 0.9603, 0.674], ["O", 0.9163, 0.5084, 0.6508], ["O", 0.3811, 0.3796, 0.4754], ["Zr", 0.1672, 0.5279, 0.8993], ["Zr", 0.4543, 0.0291, 0.7153], ["O", 0.0151, 0.2806, 0.5614], ["O", 0.0627, 0.0674, 0.4958], ["N", 0.7119, 0.7463, 0.5115], ["O", 0.3411, 0.7965, 0.8403], ["N", 0.7197, 0.4857, 0.939], ["O", 0.5358, 0.2255, 0.5585], ["O", 0.122, 0.6158, 0.9752], ["Zr", 0.3175, 0.5975, 0.7195], ["O", 0.6421, 0.3204, 0.7809], ["O", 0.7966, 0.4469, 0.8447], ["N", 0.5732, 0.7311, 0.8112], ["O", 0.2043, 0.2572, 0.8832], ["O", 0.9745, 0.1841, 0.8752], ["Zr", 0.9303, 0.9424, 0.6294], ["O", 0.0523, 0.1738, 0.9631], ["N", 0.7791, 0.2837, 0.6068], ["O", 0.9081, 0.6962, 0.8249], ["O", 0.8534, 0.335, 0.7106], ["Zr", 0.4217, 0.3704, 0.5491], ["Zr", 0.7175, 0.1728, 0.5583], ["O", 0.2612, 0.6468, 0.7849], ["N", 0.9287, 0.7623, 0.9548], ["O", 0.7777, 0.566, 0.5823], ["O", 0.1684, 0.0149, 0.7598], ["O", 0.2341, 0.4171, 0.9523], ["N", 0.4143, 0.3053, 0.8103], ["N", 0.5304, 0.835, 0.707], ["O", 0.8256, 0.0232, 0.5741], ["N", 0.562, 0.5126, 0.8601], ["Zr", 0.8073, 0.402, 0.7722], ["O", 0.6413, 0.6146, 0.6692], ["N", 0.3678, 0.1916, 0.7324], ["O", 0.1706, 0.1517, 0.6183], ["O", 0.1706, 0.4726, 0.8351], ["O", 0.3143, 0.4809, 0.5812], ["Zr", 0.0774, 0.7489, 0.5598], ["Zr", 0.0243, 0.4233, 0.6964], ["Zr", 0.316, 0.9022, 0.894], ["O", 0.5881, 0.002, 0.5681], ["O", 0.0747, 0.9581, 0.5808], ["Zr", 0.2621, 0.2517, 0.6701], ["O", 0.471, 0.5551, 0.7602], ["Zr", 0.2208, 0.9566, 0.625], ["N", 0.1087, 0.6817, 0.8702], ["N", 0.7259, 0.9556, 0.9428], ["N", 0.2491, 0.7954, 0.5264], ["N", 0.0839, 0.651, 0.4925], ["Zr", 0.9006, 0.8508, 0.7872], ["O", 0.8849, 0.9016, 0.4802], ["O", 0.4766, 0.2108, 0.8896], ["O", 0.5396, 0.501, 0.5011], ["N", 0.5909, 0.0912, 0.6644], ["O", 0.4826, 0.9658, 0.876], ["N", 0.5631, 0.6942, 0.9573], ["O", 0.2748, 0.7997, 0.7178], ["Zr", 0.5577, 0.9228, 0.8129], ["O", 0.5476, 0.468, 0.585], ["O", 0.898, 0.786, 0.5856], ["Zr", 0.722, 0.6166, 0.8386], ["Zr", 0.1991, 0.5573, 0.6237], ["N", 0.061, 0.7858, 0.7648], ["Zr", 0.4191, 0.6219, 0.8287], ["O", 0.9985, 0.4659, 0.7717], ["Zr", 0.0758, 0.6179, 0.8044], ["O", 0.7557, 0.8216, 0.7465], ["O", 0.3538, 0.5759, 0.8933], ["Zr", 0.4712, 0.1043, 0.6085], ["N", 0.8522, 0.0627, 0.677], ["Zr", 0.924, 0.4262, 0.5761], ["Zr", 0.3029, 0.1554, 0.7997], ["O", 0.0579, 0.5651, 0.5807], ["Zr", 0.7215, 0.8729, 0.5656], ["O", 0.2424, 0.0317, 0.8539], ["Zr", 0.2404, 0.8577, 0.7794], ["O", 0.4648, 0.9303, 0.4896], ["O", 0.1223, 0.9141, 0.9132], ["N", 0.7255, 0.2248, 0.8778], ["N", 0.1622, 0.7538, 0.6225], ["O", 0.9435, 0.9407, 0.8475], ["Zr", 0.8453, 0.1062, 0.8333], ["O", 0.2784, 0.0851, 0.9443], ["O", 0.1465, 0.2304, 0.7921], ["Zr", 0.1284, 0.1458, 0.5537], ["N", 0.6087, 0.1485, 0.9727], ["O", 0.1367, 0.3906, 0.644], ["O", 0.9014, 0.0312, 0.7696], ["Zr", 0.4913, 0.4499, 0.6484], ["Zr", 0.8326, 0.363, 0.905], ["Zr", 0.5271, 0.5266, 0.9297], ["N", 0.3502, 0.4182, 0.6968], ["O", 0.8989, 0.2625, 0.8018], ["O", 0.3214, 0.0329, 0.5678], ["Zr", 0.0266, 0.0823, 0.7224], ["N", 0.4703, 0.3674, 0.9622], ["O", 0.5404, 0.7398, 0.5712], ["O", 0.4038, 0.2865, 0.6216], ["Zr", 0.6212, 0.0776, 0.9028], ["Zr", 0.81, 0.6591, 0.6394], ["O", 0.0054, 0.4248, 0.8939], ["O", 0.2597, 0.2464, 0.5213], ["Zr", 0.4034, 0.8725, 0.5468]]}, "definitions": "The barrier for holes is the channel's valence edge less the insulator's, and that for electrons is the insulator's conduction edge less the channel's. By our own rule, the glass's valence edge passes over one filled level for every 20 anions, which in oxides usually puts it 0.2 to 0.7 eV under the highest, and with nitrogen can put it further. Its conduction edge passes over up to as many empty levels that are spread over fewer than ten atoms.", "run_times": ["r²SCAN and HSE06 on the channel's crystal in our DFT code (8 atoms): 40 s on 16 vCPUs (AMD EPYC).", "melt, quench and vibrations of the glass with PET-MAD, 6 runs (104 atoms): 971 to 1,063 s each on 4 vCPUs (Intel Xeon).", "r²SCAN relaxation of the glass in our DFT code, 6 runs (104 atoms): 170 to 737 s each on 16 vCPUs (AMD EPYC, Intel Xeon).", "levels of the glass in our DFT code, once with HSE06 and twice with dielectric-dependent PBE0, 6 runs (104 atoms): 196 to 288 s each on 16 vCPUs (AMD EPYC).", "melt and quench of the insulator on the channel with PET-MAD, 10 runs (225 atoms): 432 to 1,159 s each on 16 vCPUs (AMD EPYC, Intel Xeon).", "r²SCAN relaxation of the stack in our DFT code, 10 runs (225 atoms): 175 to 438 s each on 16 vCPUs (AMD EPYC, Intel Xeon)."]}